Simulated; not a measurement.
{"formula": "K2AgSb", "space_group": "Cmcm", "property": "point defect", "of": {"defect": "Te on Sb's site"}, "method": {"name": "HSE06 supercell at one k-point, with the atoms held where r²SCAN+rVV10 left them after a search in PBEsol, and corrected for its size", "program": "VASP 6.6.1, with our DFT code for the band gap and the permittivities, and pydefect 0.10.1 for the correction"}, "notes": ["Charges from +1 to −1 were calculated, in a supercell of 48 atoms whose images lie 10.4 Å apart. There, at one mean-value k-point, away from Γ, VASP relaxed ten defect structures with PBEsol, and then, with r²SCAN+rVV10, the best at each charge that the defect held. A relaxation stops, often at its first step in the second functional, once it is predicted to gain under 4 meV more in the first or 8 meV in the second, and that gain is counted. One that runs out of steps may have up to 50 meV left. The size correction (after Kumagai and Oba) uses a static permittivity of 7.6 to 12.8 by axis.", "Only the nearest neighbours are listed, so longer bonds may be left out.", "A shallow level's depth isn't the hybrid's own, since the model takes its mass and permittivity from the study in r²SCAN.", "The remaining notes are on the crystal's structure and ground state.", "The gap in r²SCAN+rVV10 is typically 20 to 30% too narrow, by our tests."], "values": {"host_band_gap_eV": 1.7, "stable_charges": [1, 0], "transition_levels": [{"charges": "+1/0", "above_valence_band_eV": 1.64, "below_conduction_band_eV": 0.05, "kind": "shallow donor"}]}, "structure": {"cell": {"a": 10.384, "b": 8.283, "c": 6.199}, "sites": [["K", "8g", 0.1719, 0.3526, 0.25], ["Ag", "4a", 0, 0, 0], ["Sb", "4c", 0, 0.7338, 0.25]], "relaxed_in": "r²SCAN+rVV10", "starting_structure": "a measured one from the Crystallography Open Database"}, "ground_state": {"method": "r²SCAN+rVV10", "program": "our DFT code", "energy_above_hull_meV_per_atom": 0, "magnetic_order": "none"}, "notes_on_the_results": {"notes": ["VASP then ran HSE06 on three of the defect's structures and on the perfect cell, with the atoms held. Those are the states that were stable in r²SCAN or might become so, and the hybrid hasn't tested any other charge. The valence-band top is the perfect cell's highest level, moved by r²SCAN's step from its k-point to the true top, and the gap of 1.7 eV is HSE06's by our DFT code. These values leave out spin–orbit coupling, which narrows the ground state's gap by 0.03 eV.", "As the Fermi level rises through the gap, the defect's charge goes from +1 to 0. (+1/0) is shallow: no deeper state of its electron was found, and a hydrogen-like model with a calculated band mass of 0.4 free-electron masses binds it by roughly 0.053 eV. No negative state was found to be stable in the gap (though the crossing (+1/−1) lies only 0.22 eV inside the conduction band).", "Counting from the valence-band top, the study from r²SCAN+rVV10's energies, in the same gap, has (+1/0) shallow, about 0.053 eV from the conduction-band bottom by a hydrogen-like model.", "At a charge of +1, it has 2 Ag at 2.72 Å and 8 K at 3.56 to 3.71 Å, where Sb had 2 Ag at 2.70 Å and 8 K at 3.55 to 3.65 Å.", "The remaining notes are on the crystal's structure and ground state.", "The crystal's relaxation began in space group C222_1 with 8 atoms in the primitive cell, and ended within 0.03 Å of the higher symmetry of space group Cmcm."], "on_the_method": {"known_error": "Twenty donors' levels were 0.13 eV from measured ones on average, but the eight deeper than 0.1 eV were 0.3 off and the worst 1.2."}}, "run_times": {"this_property": ["Our DFT code, r²SCAN single point, 2 runs (8 atoms): 9 s (36 k-points) and 12 s (144 k-points) on 4 vCPUs (AMD EPYC).", "Our DFT code, r²SCAN single point with band energies, 2 runs (8 atoms, 36 k-points): 9 s (bands at 32 k-points) and 15 s (bands at 67 k-points) on 4 vCPUs (AMD EPYC).", "Our DFT code, HSE06 single point with band energies (8 atoms, 64 k-points, bands at 2 k-points): 79 s on 16 vCPUs (AMD EPYC).", "Our DFT code, r²SCAN single point with band energies (8 atoms, 105 k-points, bands at 4 k-points): 13 s on 4 vCPUs (AMD EPYC).", "Our DFT code, r²SCAN DFPT Γ-point phonons, permittivity and Born charges with their ground state (8 atoms, 72 k-points, 252-point k-mesh for the density and further k-points of its own for the field's response): 79 s on 16 vCPUs (AMD EPYC).", "pydefect, finite-size charge corrections, 11 runs: 1 to 5 s each on 4 vCPUs (AMD EPYC), summing to 30 s.", "Its runs, timed or not, include those on the perfect crystal, and the semilocal search for the defect's structures."]}}